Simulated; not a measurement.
{"property": "migration barrier of a dopant or an impurity", "host": "HfO2", "host_structure": "monoclinic", "guest": "Ca", "defect": "interstitial Ca", "charge": 2, "unpaired_electrons": 0, "choice_of_charge": "Only this charge was tried. It needn't be the stable one at a given Fermi level.", "definition": "The highest point of the lowest path that was found on which the guest can travel without end in at least one direction, counted from the defect's lowest form (a form is a relaxed local minimum), at a fixed charge and spin. As for diffusion in equilibrium, the path needn't pass through that form, though a guest that starts there has to get out of it first. The guest may take a host atom's site while that atom stays beside it (within 3.3 Å for the lowest form, unless the path has a lower one, and about 4.7 Å on the way, or 0.3 Å more in the larger cell). It leaves out the energy to form the defect, and any trapping at others.", "method": "Plane-wave PAW DFT in our DFT code, on the host's r²SCAN lattice, with the supercell fixed and all atoms free. Forms were relaxed from many starts and joined by climbing-image elastic bands, in r²SCAN at 420 eV, in 96 sites with one mean-value k-point. The search then went on from its low forms and hops in 240 sites with the Γ point. In all it took 122 relaxations and 78 bands in r²SCAN. r²SCAN's barrier is from single points on the deciding structures, at 520 eV with one mean-value k-point. HSE06's adds to each of those the change from r²SCAN to HSE06 in the 96-site cell, where both relaxed the forms and the bands. HSE06 had no search of its own. The barrier has no spin polarisation. Single points at 420 eV, with the searches' k-points, then tested the lowest form and the highest saddle against r²SCAN's triplet and, if that lay under 2.5 eV above, against a start with opposite spins. Warnings about magnetism can come from those. A charged cell has a uniform background, and no correction, which would nearly cancel in a barrier. There is no zero-point, thermal, spin–orbit or added dispersion term.", "known_errors": "Against measured barriers of interstitials, r²SCAN missed 13 in covalent semiconductors, mostly silicon, by 0.11 eV on average (at worst 0.75 too low); 5 of H, Li and He in TiO₂, SnO₂ and In₂O₃ by 0.42 eV on average (at worst 1.15 too low); and 10 loosely measured ones, most in nitrides, by 0.43 eV on average (at worst 1.15 too low). HSE06 did about as well. None was of a halogen or in HfO₂, ZrO₂ or Al₂O₃, and a measured barrier can include trapping or be along a harder direction. The search can miss a lower form or path. A second one, with other random starts and twice the effort, moved 3 of 97 barriers by over 0.1 eV. VASP, on the same structures, came within 0.02 eV of 18 r²SCAN barriers of closed-shell defects in hosts with a gap, on average, and 0.11 at worst.", "migration_barrier_eV": {"r2SCAN": 2.33, "HSE06": 2.31}, "r2SCAN_barrier_is_for_travel": "within the (-1 0 2) plane", "directions": {"about": "These are r²SCAN's as relaxed, and those by extent count from form A. Directions and planes are in the conventional cell, and stand for their equivalents, which together may span more dimensions than one path does. All but the lowest had a lighter search, and so are upper bounds.", "r2SCAN_barriers_by_extent_of_travel_eV": {"within the (-1 0 2) plane": 2.34, "in all three dimensions": 2.65}}, "path": {"about": "Structures and energies here are r²SCAN's as relaxed, before the final single points, and energies count from form A. A letter stands for all of a form's copies by symmetry, and a hop may be taken either way. Up to five of the lowest forms are listed, with those on the path. Other atoms than those named may lie well off their sites.", "forms": {"A": {"r2SCAN_energy_eV": 0.0, "is": "Ca between the sites. Nearest to the guest are 5 O at 2.09 to 2.28 Å, 1 O at 2.57 Å and 1 Hf at 2.58 Å."}, "B": {"r2SCAN_energy_eV": 0.44, "is": "Ca 0.6 Å from a site of Hf, with a displaced Hf atom 2.5 Å from it. Nearest to the guest are 3 O at 2.09 to 2.13 Å, 4 O at 2.39 to 2.50 Å and 1 Hf at 2.54 Å."}, "C": {"r2SCAN_energy_eV": 1.17, "is": "Ca 0.4 Å from a site of Hf, with a displaced Hf atom 2.9 Å from it. Nearest to the guest are 7 O at 2.17 to 2.38 Å."}, "D": {"r2SCAN_energy_eV": 1.33, "is": "Ca on a site of Hf, with a displaced Hf atom 3.0 Å from it. Nearest to the guest are 7 O at 2.15 to 2.44 Å."}, "E": {"r2SCAN_energy_eV": 1.35, "is": "Ca on a site of Hf, with a displaced Hf atom 2.9 Å from it. Nearest to the guest are 7 O at 2.10 to 2.54 Å."}, "F": {"r2SCAN_energy_eV": 1.51, "is": "Ca between the sites. Nearest to the guest are 6 O at 2.03 to 2.49 Å."}, "G": {"r2SCAN_energy_eV": 1.89, "is": "Ca between the sites. Nearest to the guest are 6 O at 2.09 to 2.37 Å."}}, "hops": [{"hop": 1, "between": ["A", "G"], "largest_moves": "Hf by 1.5 Å and Ca by 1.2 Å", "r2SCAN_energies_along_it_eV": [0.0, 0.35, 1.55, 2.34, 2.05, 1.89], "is_the_highest": true}, {"hop": 2, "between": ["B", "G"], "largest_moves": "Ca by 1.9 Å", "r2SCAN_energies_along_it_eV": [0.44, 0.78, 1.53, 1.97, 1.89]}, {"hop": 3, "between": ["F", "B"], "largest_moves": "Ca by 2.4 Å", "r2SCAN_energies_along_it_eV": [1.51, 1.74, 2.24, 1.65, 0.78, 0.44]}, {"hop": 4, "between": ["F", "A"], "largest_moves": "Hf by 1.6 Å", "r2SCAN_energies_along_it_eV": [1.51, 1.8, 1.57, 0.94, 0.17, 0.0]}], "a_sequence_of_hops_that_repeats": [1, 2, 3, 4], "at_the_highest_saddle": "Nearest to the guest are 6 O at 2.08 to 2.44 Å."}, "r2SCAN_as_relaxed_by_sites_in_the_supercell_eV": {"96": 2.4, "240": 2.34, "96, for the larger cell's form and saddle": 2.4}, "structures": {"about": "The cells are the host's r²SCAN ones. The atoms are those within 4.5 Å of the guest, in Å from it, as r²SCAN relaxed them. The saddle needn't lie beside the lowest form.", "space_group": "P2_1/c (14)", "conventional_cell_ang": [[5.114, 0.0, 0.0], [0.0, 5.182, 0.0], [-0.871, 0.0, 5.223]], "supercell_ang": [[-3.373, 10.363, -10.446], [3.373, 10.363, 10.446], [14.471, 0.0, 5.223]], "lowest_form": ["Ca 0.00 0.00 0.00", "O -0.67 1.21 1.57", "O -1.19 -1.62 0.57", "O 1.79 -1.08 -0.57", "O -0.05 1.91 -1.17", "O -0.59 -0.66 -2.10", "O 1.21 -1.07 2.00", "Hf 1.31 0.46 -2.17", "O 2.19 1.42 -0.26", "Hf -2.49 -0.02 1.34", "Hf 0.70 2.72 0.77", "Hf 0.67 -2.76 0.78", "Hf 2.95 -0.02 1.16", "O -2.87 1.42 -0.20", "Hf -1.85 -2.22 -1.42", "O 1.75 1.56 2.36", "Hf 0.19 0.45 3.38", "O -0.10 -3.27 -1.12", "O -1.56 -0.65 3.11", "O -3.42 -1.07 -0.41", "Hf -1.79 3.00 -1.43", "O -1.04 3.69 0.45", "O 0.38 1.08 -3.84", "O 2.22 -1.11 -3.16", "O -2.44 1.51 -2.82", "Hf -1.39 -0.03 -4.03", "Hf 3.35 -2.19 -1.46", "O 2.77 1.60 -2.94", "O -2.93 -1.15 -3.03", "O 2.23 -3.75 -0.23", "O 4.07 -1.54 0.46", "O -3.38 1.52 2.43", "Hf -4.03 0.41 -1.85", "O -0.51 -4.19 1.47"], "highest_saddle": ["Ca 0.00 0.00 0.00", "O 1.09 -1.26 -1.25", "O -1.61 1.01 0.95", "O 1.47 1.53 -0.19", "O -0.73 1.18 -1.80", "O 0.45 -1.86 1.44", "O -1.79 -1.53 0.63", "O 0.91 0.65 2.42", "Hf -0.82 -0.48 2.50", "Hf -0.35 2.77 -0.49", "Hf -0.30 -2.78 -0.48", "O -1.26 -1.66 -2.06", "Hf 2.79 -0.02 -0.96", "Hf 0.14 -0.46 -3.08", "Hf -3.26 -0.27 -0.01", "O 1.92 0.61 -2.78", "Hf 2.16 2.17 1.73", "O 0.42 3.25 1.43", "O 3.26 -1.46 0.54", "O 3.75 1.05 0.75", "O 1.40 -3.74 -0.11", "Hf 2.15 -3.01 1.75", "O -1.86 1.09 3.50", "O -3.81 1.60 -0.09", "Hf -3.02 2.28 1.83", "O -1.92 3.73 0.57", "O -3.29 0.66 -2.66", "O -2.36 -1.62 3.25", "O 0.01 -1.12 4.20", "O 0.86 4.15 -1.16", "O -1.39 -4.15 0.79", "O -1.48 3.66 -2.05", "O 1.33 -1.92 -3.82", "O 2.79 -1.54 3.16", "Hf -2.12 2.07 -3.38"]}, "warnings_in_any_run_including_those_set_aside": {"cutoff_below_recommended": "The cutoff of 420 eV is below the recommended 500 eV.", "changed_orbitals": "An atom's p, d or f electrons moved to other orbitals or atoms between two SCF runs.", "neb_end_point": "The first end point is at least 2.011 eV higher than another geometry on the same side of the energy maximum, so the barrier from this end point is underestimated."}, "run_times": ["a first look at one charge, with several r²SCAN relaxations side by side, in our DFT code (97 atoms): 349 s on 16 vCPUs (AMD EPYC).", "a stretch of the search, which is many r²SCAN relaxations and elastic bands, in our DFT code, 3 runs (97 to 241 atoms): 4,135 to 6,784 s each on 16 vCPUs (AMD EPYC).", "r²SCAN single point, in our DFT code, 2 runs (97 atoms): 32 to 42 s each on 16 vCPUs (AMD EPYC).", "r²SCAN single point, at the higher cutoff and on the finer mesh, in our DFT code, 5 runs (241 atoms): 111 to 159 s each on 16 vCPUs (AMD EPYC).", "relaxations in r²SCAN and then in HSE06, in our DFT code (97 atoms): 115 s on 16 vCPUs (AMD EPYC).", "elastic bands in r²SCAN and then in HSE06, with their ends' relaxations, in our DFT code, 4 runs (97 atoms): 456 to 628 s each on 16 vCPUs (AMD EPYC).", "HSE06 single point, in our DFT code (97 atoms): 96 s on 16 vCPUs (AMD EPYC).", "r²SCAN single points that test a closed shell against spin-polarised states, in our DFT code, 3 runs (97 to 241 atoms): 95 to 315 s each on 16 vCPUs (AMD EPYC)."]}